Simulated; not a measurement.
{"step": "CH3C(CH3)OH* → CH3C(CH2)OH* + H*", "face": "Pt(111)", "about": "Part of a network of reactions for the thermal atomic layer deposition of Pt on itself. The slab was cut from the crystal at rev-vdW-DF2's lattice (a = 3.954 Å), and is 6.8 Å thick, with its lowest 50% of atoms held. In rev-vdW-DF2's tests of this slab with Cl, CO and an adatom, a finer k-mesh than the energies' moved an energy of adsorption by up to 0.02 eV (1.5%), a wider cell (where the site was the same) by 0.03 eV (1.7%), and more held layers by 0.04 eV (2.7%), where the percentages are of those energies' mean size.", "method": "Plane-wave PAW DFT in our DFT code. rev-vdW-DF2 made the structures and vibrations, from starts that learned potentials proposed, and r²SCAN+rVV10, optB88-vdW and RPBE are single points on those structures. optB88-vdW is close kin to rev-vdW-DF2, so their agreement shows little, and RPBE has no dispersion, so it binds large fragments too weakly. A star marks what is adsorbed. Each fragment is alone in its cell on a clean face, where a film that grows is crowded and rough. Energies are electronic, with no zero-point energy unless they say so. The slab is Pt76, with its lowest 38 atoms held, in a cell of 1.29 nm² by 25 Å, with a dipole correction. Its k-mesh is 2×2 shifted for structures and 3×3 shifted for energies, which are extrapolated from a Gaussian smearing of 0.2 eV. Each energy had a search for lower electronic states. rev-vdW-DF2's also tested for a magnet, and the other methods have spin only where it found one. Wavenumbers are with the slab held still, so by the reduced mass the stretch of a bond to one of its atoms is too low, by up to about half where that atom is much the lighter. Reactants and products are each at their lowest found, and apart, from runs that aren't among those timed here. Atoms count as bonded within 1.22 times the sum of their covalent radii plus 0.1 Å, and hollows of different stacking aren't told apart.", "search": "The learned potential PET-MAD began 18 scans and 40 guesses with the bonds half made, and refined the lowest, which it also tried at 24 other places. Another learned potential climbed from 32 copies of the lowest tops. DFT tried 2 of the lowest paths, and a lower one may exist. Moves between sites and conformers are taken to be faster than the step. One calculator jumped between all these structures, which is the likely cause of any warning on its trajectory's energy.", "known_errors": ["Against 15 barriers of small molecules on Ru, Rh, Ir and NiAl, derived from measurements (three are those of functionals that match molecular beams, one of them RPBE), the mean absolute error was 0.41 eV (46% of the mean size) in rev-vdW-DF2, 0.50 (55%) in r²SCAN+rVV10, 0.35 (39%) in optB88-vdW and 0.16 (18%) in RPBE. On average rev-vdW-DF2 put the 7 from the gas 0.56 eV (77%) too low, the 5 splittings on the surface 0.29 eV (31%) too low and the 3 recombinations 0.28 eV (22%) too high. In rev-vdW-DF2, 29 differences between them of over 0.2 eV (0.87 on average) were 58% off, and 86% had the right sign. So rev-vdW-DF2 missed our pass mark (0.2 eV and 25%, with differences under 50% off and 85% right in sign). RPBE met it. Trends between faces are barely tested. No measured case had a halogen, a precursor or a large ligand, or was on Mo or a silicide.", "A random 162 steps were searched again on PET-MAD alone, about three times as hard and from another seed. In rev-vdW-DF2 its top was over 0.1 eV lower (about 14% of a typical barrier) in 24, and that much higher in 11. Only 10 of the lower ones were converged saddles that lead to the products, and those were at most 0.5 eV lower.", "As a test of the program alone, VASP made r²SCAN+rVV10 single points on the same structures for 1099 steps of smaller fragments without spin. Its barriers differed from our DFT code's by a mean 0.004 eV (0.6% of their mean size), and by at most 0.03."], "outcome": "The top is a saddle that was converged on DFT's forces, with a negative curvature along its mode. DFT relaxations from its two sides gave the structures before and after it. Those could stop at 0.05 eV/Å, so either may be a shelf and no true minimum.", "top_above_the_reactants_eV": {"rev-vdW-DF2": 0.71, "r²SCAN+rVV10": 0.65, "optB88-vdW": 0.84, "RPBE": 0.9, "range": "0.25 eV, 32% of their mean size (0.19 eV without RPBE)"}, "reaction_energy_eV": {"rev-vdW-DF2": -0.22, "r²SCAN+rVV10": -0.33, "optB88-vdW": -0.11, "RPBE": -0.07, "range": "0.26 eV, 142% of their mean size (0.22 eV without RPBE)", "signs": "agree"}, "rates": {"about": "By transition-state theory, at kT/h over the highest in free energy of the top and the two sides, with no tunnelling, diffusion or count of equivalent paths. Where two fragments meet, a constant is per site, and is to be multiplied by both coverages. The adsorbate's atoms vibrate harmonically on a rigid slab, with imaginary modes and those under 50 cm⁻¹ raised to that, which understates the entropy of what is loosely bound.", "°C": [200, 300, 400], "forward": {"rev-vdW-DF2_zero_point_change_to_the_top_eV": -0.13, "rev-vdW-DF2_prefactor_over_the_top_at_300_°C_per_s": "2.6e+12", "log10_rate_constant_per_s": {"rev-vdW-DF2": [6.2, 7.4, 8.2], "r²SCAN+rVV10": [6.9, 7.9, 8.6], "optB88-vdW": [4.8, 6.2, 7.2], "RPBE": [4.2, 5.7, 6.7], "range": [2.7, 2.2, 1.9], "range_without_RPBE": [2.1, 1.7, 1.4]}}, "backward": {"rev-vdW-DF2_zero_point_change_to_the_top_eV": 0.02, "rev-vdW-DF2_prefactor_over_the_top_at_300_°C_per_s": "1.2e+13", "log10_rate_constant_per_s": {"rev-vdW-DF2": [2.9, 4.7, 6.0], "r²SCAN+rVV10": [2.3, 4.3, 5.6], "optB88-vdW": [2.8, 4.6, 5.9], "RPBE": [2.5, 4.4, 5.7], "range": [0.6, 0.4, 0.4], "range_without_RPBE": [0.6, 0.4, 0.4]}}}, "in_rev-vdW-DF2": {"apart": {"CH3C(CH3)OH*": "C to 1 Pt", "CH3C(CH2)OH*": "C to 1 Pt (×2)", "H*": "H to 3 Pt"}, "along_the_path": {"before": {"eV_against_the_top_on_the_structures_mesh": -0.71, "parting_C6–H7_Å": 1.1, "bonded": "C to 1 Pt"}, "top": {"eV_against_the_top_on_the_structures_mesh": 0.0, "parting_C6–H7_Å": 1.53, "bonded": "C to 1 Pt (×2); H to 1 Pt"}, "after": {"eV_against_the_top_on_the_structures_mesh": -0.82, "parting_C6–H7_Å": 2.79, "bonded": "C to 1 Pt (×2); H to 3 Pt"}}, "at_the_top": {"bonds_to_the_slab_Å": {"C5–Pt(s)": [2.11], "C6–Pt(s)": [2.25], "H7–Pt(s)": [1.61]}, "own_bonds_Å": {"C1–C5": 1.52, "C5–C6": 1.51, "C5–O10": 1.41}, "bader_charge_e": 0.24, "bader_charges_e": {"C1": 0.02, "C5": 0.46, "C6": -0.08, "O10": -1.03}, "work_function_eV": {"clean": 5.95, "with_it": 5.15}, "d_band_centre_of_the_bonded_atoms_when_clean_eV": -2.18, "largest_move_of_a_slab_atom_Å": 0.18, "wavenumbers_cm-1": "823i 48 115 129 226 236 268 277 347 436 469 494 582 793 804 923 999 1020 1072 1135 1159 1289 1343 1381 1416 1423 2046 2915 2918 2995 3022 3047 3469", "structure_Å": "C1 0.00 0.00 3.07; H2 0.47 -0.99 2.96; H3 -1.06 -0.10 2.81; H4 0.09 0.32 4.12; C5 0.68 1.03 2.18; C6 0.07 2.40 2.27; H7 0.71 3.62 1.58; H8 0.54 2.96 3.10; H9 -1.01 2.40 2.41; O10 2.05 1.18 2.49; H11 2.51 0.32 2.35; Pt(s) 0.50 0.39 0.17; Pt(s) 0.14 3.15 0.15"}}, "run_times": ["a search for a fragment's poses with the learned potential PET-MAD (87 atoms): 541 s on 16 vCPUs (AMD EPYC).", "a search for a step's saddles with the learned potential PET-MAD (87 atoms): 1,201 s on 16 vCPUs (AMD EPYC).", "rev-vdW-DF2 search for a saddle and its ends in our DFT code, with the learned potential PET-MAD choosing the steps (87 atoms): 1,000 s on 16 vCPUs (Intel Xeon).", "rev-vdW-DF2 relaxation of a slab in our DFT code (76 atoms): 85 s on 16 vCPUs (Intel Xeon).", "rev-vdW-DF2 single point on a slab in our DFT code, with a search for lower electronic states, 3 runs (76 to 87 atoms): 26 to 593 s each on 16 vCPUs (AMD EPYC).", "r²SCAN+rVV10 single point on a slab in our DFT code, with a search for lower electronic states, 2 runs (76 to 87 atoms): 201 to 876 s each on 16 vCPUs (AMD EPYC, Intel Xeon).", "optB88-vdW single point on a slab in our DFT code, with a search for lower electronic states, 2 runs (76 to 87 atoms): 89 to 106 s each on 16 vCPUs (AMD EPYC).", "RPBE single point on a slab in our DFT code, with a search for lower electronic states, 2 runs (76 to 87 atoms): 88 to 104 s each on 16 vCPUs (AMD EPYC, Intel Xeon).", "searches for saddles and their ends with a learned potential, and not DFT (87 atoms): 23 s on one shared H100.", "rev-vdW-DF2 force constants of an adsorbate by finite differences in our DFT code, 2 runs (87 atoms): 695 to 783 s each on 16 vCPUs (AMD EPYC)."]}